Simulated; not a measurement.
{"series": "Ions by the loss of Cl from GeCl(NMe2)ₙ, in the gas", "what_changes": "the number of NMe2 ligands, n", "about": "These values are gathered from the members' own records, and the series may have further members that aren't given here. A pair of members is compared in the methods that have both. The methods disagree on it if two put it in opposite orders, each by more than any stated margin, and it's otherwise too close to tell if one is within that margin. Signs are counted likewise. A percentage is null where the mean size is within the margin. Agreement between methods doesn't show that they're right.", "quantities": [{"quantity": "the threshold at 0 K of dissociative attachment, with the electron on what is lost, in eV", "methods_and_checks": ["A threshold is the least energy that an electron has to bring for the parts at rest, with no barrier or resonance calculated, and a negative one means that the step gives out energy. Single points in PySCF, in a triple-zeta basis with diffuse functions (quadruple zeta for CCSD(T)), on ωB97X-D3(BJ) structures, with a shared spin–orbit shift and, unless the value is vertical, zero-point energy. A member may never have been made. Each ion has the lowest form that any start reached. Other isomers weren't searched for, and may lie lower. Thresholds of attachment aren't checked against measurements."], "members": [{"member": "e⁻ + GeCl → Ge + Cl⁻", "note": "One determinant may give only part of the spin–orbit lowering of the free Ge, so thresholds that produce it may be too high.", "ωB97M-V": 0.48, "PBE0-D3(BJ)": 0.57, "r²SCAN-D4": 0.6, "B2GP-PLYP-D3(BJ)": 0.52, "CCSD(T)": 0.45}, {"member": "e⁻ + GeCl(NMe2) → Ge(NMe2) + Cl⁻", "ωB97M-V": 0.63, "PBE0-D3(BJ)": 0.66, "r²SCAN-D4": 0.64, "B2GP-PLYP-D3(BJ)": 0.66, "CCSD(T)": 0.64}, {"member": "e⁻ + GeCl(NMe2)2 → Ge(NMe2)2 + Cl⁻", "ωB97M-V": -1.39, "PBE0-D3(BJ)": -1.18, "r²SCAN-D4": -1.14, "B2GP-PLYP-D3(BJ)": -1.31}], "agreement": {"margin": 0.05, "all methods": {"on_each_member's_sign": {"agree": 3, "disagree": 0}, "on_each_pair's_order": {"agree": 2, "disagree": 0, "too_close_to_tell": 1}}, "PBE0-D3(BJ) against ωB97M-V": {"on_each_member's_sign": {"agree": 3, "disagree": 0}, "on_each_pair's_order": {"agree": 3, "disagree": 0}, "mean_difference": 0.11, "mean_absolute_difference_as_percent_of_the_mean_size": 13.2, "mean_absolute_difference_in_changes_between_members_as_percent_of_their_mean_size": 8.9}, "r²SCAN-D4 against ωB97M-V": {"on_each_member's_sign": {"agree": 3, "disagree": 0}, "on_each_pair's_order": {"agree": 2, "disagree": 0, "too_close_to_tell": 1}, "mean_difference": 0.127, "mean_absolute_difference_as_percent_of_the_mean_size": 15.2, "mean_absolute_difference_in_changes_between_members_as_percent_of_their_mean_size": 11.9}, "B2GP-PLYP-D3(BJ) against ωB97M-V": {"on_each_member's_sign": {"agree": 3, "disagree": 0}, "on_each_pair's_order": {"agree": 3, "disagree": 0}, "mean_difference": 0.05, "mean_absolute_difference_as_percent_of_the_mean_size": 6.0, "mean_absolute_difference_in_changes_between_members_as_percent_of_their_mean_size": 2.5}, "CCSD(T) against ωB97M-V": {"on_each_member's_sign": {"agree": 2, "disagree": 0}, "on_each_pair's_order": {"agree": 1, "disagree": 0}, "mean_difference": -0.01, "mean_absolute_difference_as_percent_of_the_mean_size": 3.6, "mean_absolute_difference_in_changes_between_members_as_percent_of_their_mean_size": 26.7}}}, {"quantity": "the threshold at 0 K of dissociative ionisation, in eV", "methods_and_checks": ["A threshold is the least energy that an electron has to bring for the parts at rest, with no barrier or resonance calculated, and a negative one means that the step gives out energy. Single points in PySCF, in a triple-zeta basis with diffuse functions (quadruple zeta for CCSD(T)), on ωB97X-D3(BJ) structures, with a shared spin–orbit shift and, unless the value is vertical, zero-point energy. A member may never have been made. Each ion has the lowest form that any start reached. Other isomers weren't searched for, and may lie lower. The check that follows covers only the members that are marked as within it. On 16 measured thresholds of dissociative ionisation (of halomethanes, three hydrides and three carbonyls), ωB97M-V is off by a mean of 0.25 eV (2.1%), which passes the limit of 3% that was set beforehand, as do its trends."], "members": [{"member": "e⁻ + GeCl → Ge⁺ + Cl + 2 e⁻", "ωB97M-V": 11.73, "PBE0-D3(BJ)": 11.92, "r²SCAN-D4": 12.12, "B2GP-PLYP-D3(BJ)": 11.75, "CCSD(T)": 11.77}, {"member": "e⁻ + GeCl(NMe2) → Ge(NMe2)⁺ + Cl + 2 e⁻", "ωB97M-V": 10.61, "PBE0-D3(BJ)": 10.69, "r²SCAN-D4": 10.78, "B2GP-PLYP-D3(BJ)": 10.57, "CCSD(T)": 10.6}, {"member": "e⁻ + GeCl(NMe2)2 → Ge(NMe2)2⁺ + Cl + 2 e⁻", "ωB97M-V": 9.55, "PBE0-D3(BJ)": 9.55, "r²SCAN-D4": 9.54, "B2GP-PLYP-D3(BJ)": 9.52}], "agreement": {"margin": 0.05, "all methods": {"on_each_member's_sign": {"agree": 3, "disagree": 0}, "on_each_pair's_order": {"agree": 3, "disagree": 0}}, "PBE0-D3(BJ) against ωB97M-V": {"on_each_member's_sign": {"agree": 3, "disagree": 0}, "on_each_pair's_order": {"agree": 3, "disagree": 0}, "mean_difference": 0.09, "mean_absolute_difference_as_percent_of_the_mean_size": 0.8, "mean_absolute_difference_in_changes_between_members_as_percent_of_their_mean_size": 8.7}, "r²SCAN-D4 against ωB97M-V": {"on_each_member's_sign": {"agree": 3, "disagree": 0}, "on_each_pair's_order": {"agree": 3, "disagree": 0}, "mean_difference": 0.183, "mean_absolute_difference_as_percent_of_the_mean_size": 1.8, "mean_absolute_difference_in_changes_between_members_as_percent_of_their_mean_size": 18.3}, "B2GP-PLYP-D3(BJ) against ωB97M-V": {"on_each_member's_sign": {"agree": 3, "disagree": 0}, "on_each_pair's_order": {"agree": 3, "disagree": 0}, "mean_difference": -0.0167, "mean_absolute_difference_as_percent_of_the_mean_size": 0.3, "mean_absolute_difference_in_changes_between_members_as_percent_of_their_mean_size": 2.8}, "CCSD(T) against ωB97M-V": {"on_each_member's_sign": {"agree": 2, "disagree": 0}, "on_each_pair's_order": {"agree": 1, "disagree": 0}, "mean_difference": 0.015, "mean_absolute_difference_as_percent_of_the_mean_size": 0.2, "mean_absolute_difference_in_changes_between_members_as_percent_of_their_mean_size": 4.5}}}, {"quantity": "the threshold at 0 K of dissociative attachment, with the electron on what remains, in eV", "methods_and_checks": ["A threshold is the least energy that an electron has to bring for the parts at rest, with no barrier or resonance calculated, and a negative one means that the step gives out energy. Single points in PySCF, in a triple-zeta basis with diffuse functions (quadruple zeta for CCSD(T)), on ωB97X-D3(BJ) structures, with a shared spin–orbit shift and, unless the value is vertical, zero-point energy. A member may never have been made. Each ion has the lowest form that any start reached. Other isomers weren't searched for, and may lie lower. Thresholds of attachment aren't checked against measurements."], "members": [{"member": "e⁻ + GeCl → Ge⁻ + Cl", "ωB97M-V": 2.91, "PBE0-D3(BJ)": 2.78, "r²SCAN-D4": 2.73, "B2GP-PLYP-D3(BJ)": 2.87, "CCSD(T)": 2.7}, {"member": "e⁻ + GeCl(NMe2) → Ge(NMe2)⁻ + Cl", "note": "The singlet of Ge(NMe2)⁻ lies too close to its triplet to be sure of its spin.", "ωB97M-V": 3.95, "PBE0-D3(BJ)": 3.8, "r²SCAN-D4": 3.77, "B2GP-PLYP-D3(BJ)": 3.92, "CCSD(T)": 3.84}, {"member": "e⁻ + GeCl(NMe2)2 → Ge(NMe2)2⁻ + Cl", "ωB97M-V": 2.17, "PBE0-D3(BJ)": 2.22, "r²SCAN-D4": 2.25, "B2GP-PLYP-D3(BJ)": 2.2}], "agreement": {"margin": 0.05, "all methods": {"on_each_member's_sign": {"agree": 3, "disagree": 0}, "on_each_pair's_order": {"agree": 3, "disagree": 0}}, "PBE0-D3(BJ) against ωB97M-V": {"on_each_member's_sign": {"agree": 3, "disagree": 0}, "on_each_pair's_order": {"agree": 3, "disagree": 0}, "mean_difference": -0.0767, "mean_absolute_difference_as_percent_of_the_mean_size": 3.7, "mean_absolute_difference_in_changes_between_members_as_percent_of_their_mean_size": 11.2}, "r²SCAN-D4 against ωB97M-V": {"on_each_member's_sign": {"agree": 3, "disagree": 0}, "on_each_pair's_order": {"agree": 3, "disagree": 0}, "mean_difference": -0.0933, "mean_absolute_difference_as_percent_of_the_mean_size": 4.9, "mean_absolute_difference_in_changes_between_members_as_percent_of_their_mean_size": 14.6}, "B2GP-PLYP-D3(BJ) against ωB97M-V": {"on_each_member's_sign": {"agree": 3, "disagree": 0}, "on_each_pair's_order": {"agree": 3, "disagree": 0}, "mean_difference": -0.0133, "mean_absolute_difference_as_percent_of_the_mean_size": 1.1, "mean_absolute_difference_in_changes_between_members_as_percent_of_their_mean_size": 3.9}, "CCSD(T) against ωB97M-V": {"on_each_member's_sign": {"agree": 2, "disagree": 0}, "on_each_pair's_order": {"agree": 1, "disagree": 0}, "mean_difference": -0.16, "mean_absolute_difference_as_percent_of_the_mean_size": 4.7, "mean_absolute_difference_in_changes_between_members_as_percent_of_their_mean_size": 9.6}}}]}